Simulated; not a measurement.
{"formula": "PdTi2S4", "space_group": "Fd-3m", "property": "band gap", "method": {"name": "HSE06, without phonons or spin–orbit coupling", "program": "dft", "known_error": "In our tests HSE06 closed several narrow gaps, of up to 0.3 eV, and an optical one of 0.75 eV. A zero can also be false where the real crystal has a lower symmetry."}, "notes": ["The calculation keeps the crystal's symmetry, so it could miss a gap that needs orbitals or charges to order, or atoms to pair."], "caution": "The crystal's structure or ground state is in some doubt; see the notes after the results.", "structure": {"origin_choice": 2, "cell": {"a": 10.109}, "sites": [["Pd", "8a", 0.125, 0.125, 0.125], ["Ti", "16d", 0.5, 0.5, 0.5], ["S", "32e", 0.2582, 0.2582, 0.2582]], "relaxed_in": "r²SCAN", "starting_structure": "a calculated one from the Alexandria database"}, "values": {"band_gap_eV": 0.0}, "ground_state": {"method": "r²SCAN", "program": "dft", "energy_above_hull_meV_per_atom": 28, "band_gap_eV": 0.0, "magnetic_order": "none"}, "notes_on_the_results": {"notes": ["The bands touch, cross or nearly do, so any gap is under 0.05 eV.", "The band edges aren't followed once the gap has closed, so how far the bands overlap or have crossed is unknown.", "The remaining notes are on the crystal's structure and ground state.", "Another structure of this formula, one built by analogy with a form of NiTi₂S₄, in space group C2/m, lies 21 meV per atom below the crystal."]}, "run_times": {"this_property": ["HSE06 single point with band energies (14 atoms, 4×4×4 k-mesh, bands at 5 k-points): 24 s on 16 vCPUs (AMD EPYC).", "HSE06 single point (14 atoms, 4×4×4 k-mesh): 17 s on 16 vCPUs (AMD EPYC).", "Together these used 11 vCPU-minutes."]}}